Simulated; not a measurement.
{"formula": "Ba3SrSn2", "space_group": "Ibam", "property": "spin–orbit splittings at the band edges", "method": {"name": "r²SCAN with spin–orbit coupling", "program": "dft", "known_error": "In our tests on 11 semiconductors with no atom heavier than tellurium, r²SCAN's split-off energies were typically 5% under the measured ones (in Carrier and Wei, arXiv:cond-mat/0403409), while its gaps are usually too narrow, and its spin splittings have had only one test against measurement (Sakano et al., arXiv:1205.3005)."}, "notes": ["The bands, and so the gap, were made self-consistent with spin–orbit coupling, with no atom moved.", "The crystal has an inversion, which with time reversal keeps every level twofold, so no band's spins are split.", "The remaining notes are on the crystal's structure and ground state.", "The ground state's two gaps alone don't show whether spin–orbit coupling has inverted the bands."], "caution": "Some of these results are doubtful; see the notes after them.", "values": {"r²SCAN_gap_without_the_coupling_eV": 0.23, "r²SCAN_gap_with_the_coupling_eV": 0.14, "valence_top_at": "Γ", "conduction_bottom_at": "Γ", "valence_spin_splitting_meV": 0, "valence_spin_splitting_coefficient_α_eV_Å": 0, "conduction_spin_splitting_meV": 0, "conduction_spin_splitting_coefficient_α_eV_Å": 0}, "structure": {"cell": {"a": 7.853, "b": 17.577, "c": 7.721}, "sites": [["Ba", "4a", 0, 0, 0.25], ["Ba", "8j", 0.2313, 0.3152, 0], ["Sr", "4b", 0.5, 0, 0.25], ["Sn", "8j", 0.2376, 0.6201, 0]], "relaxed_in": "r²SCAN", "starting_structure": "a calculated one from the Alexandria database"}, "ground_state": {"method": "r²SCAN", "program": "dft", "energy_above_hull_meV_per_atom": 66, "magnetic_order": "none"}, "notes_on_the_results": {"notes": ["In so narrow a gap the coupling may have inverted the bands, which this calculation doesn't check.", "Without the coupling, neither edge is a threefold level that lies clear of the other bands, so no split-off energy is given.", "The remaining notes are on the crystal's structure and ground state.", "In r²SCAN, a gap as narrow as this crystal's is often half the real one, or less."]}, "run_times": {"this_property": ["r²SCAN+SOC single point with band energies (12 atoms, 32 k-points, with a search for the band edges over many further k-points): 33 s on 16 vCPUs (AMD EPYC)."]}}